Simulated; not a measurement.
{"formula": "AgPO2F2", "space_group": "C2/c", "property": "elastic stiffness", "method": {"name": "r²SCAN, from the stresses under small strains with the atoms relaxed, at 0 K", "program": "dft", "known_error": "In our tests of r²SCAN on semiconductors and insulators without moments, the bulk modulus was typically 6% from the measured one (167 crystals), and the shear modulus 4%, mostly too high (57)."}, "notes": ["The remaining notes are on the crystal's structure and ground state.", "r²SCAN puts Cu's and Ag's filled d levels too high, so such a compound's gap is typically 0.8 to 1.5 eV too narrow, and can close."], "caution": "Some of these results are doubtful; see the notes after them.", "values": {"bulk_modulus_GPa": null, "shear_modulus_GPa": null, "young_modulus_GPa": null, "poisson_ratio": null, "elastically_stable": null, "elastic_constants_GPa": null, "density_g_per_cm3": 3.68}, "structure": {"cell": {"a": 11.615, "b": 24.221, "c": 5.985, "beta": 116.49}, "sites": [["Ag", "8f", 0.0715, 0.0585, 0.0291], ["Ag", "8f", 0.1634, 0.1875, 0.8926], ["P", "4e", 0, 0.1882, 0.25], ["P", "4e", 0, 0.6851, 0.25], ["P", "8f", 0.241, 0.0686, 0.687], ["O", "8f", 0.0034, 0.1574, 0.0375], ["O", "8f", 0.123, 0.2838, 0.8693], ["O", "8f", 0.1351, 0.0383, 0.4774], ["O", "8f", 0.2202, 0.0899, 0.8991], ["F", "8f", 0.0065, 0.3565, 0.559], ["F", "8f", 0.1136, 0.2297, 0.355], ["F", "8f", 0.1367, 0.4673, 0.2137], ["F", "8f", 0.2163, 0.3831, 0.4291]], "relaxed_in": "r²SCAN", "starting_structure": "a calculated one from the Materials Project"}, "ground_state": {"method": "r²SCAN", "program": "dft", "energy_above_hull_meV_per_atom": 0, "magnetic_order": "none"}, "notes_on_the_results": {"notes": ["A strain of about 1% moves atoms by up to 0.30 Å, too far for the stresses to be taken as linear in it, so there are no reliable elastic constants. The crystal is very soft along that motion, or unstable. Atoms of the site F1, counting that element's sites in the structure's order, move furthest, one of them roughly along [012], under the strain ε₂ = −1%, ε₄ = +1.5% (x along a and y in the plane of a and b).", "A linear fit to the stresses all the same gives, in GPa, C₁₁ = 20.5, C₁₂ = 10.1, C₁₃ = 15.2, C₂₂ = 17.7, C₂₃ = 12.3, C₃₃ = 22.6, C₄₄ = 1.2, C₅₅ = 4.1, C₆₆ = 1.2, C₁₅ = 2.2, C₂₅ = 1.9, C₃₅ = 1.0, C₄₆ = 0.8 (atoms relaxed under strains of about 1%, x along a and y in the plane of a and b). Hill's mean of those gives a bulk modulus of 14.3 GPa and a shear modulus of 2.1 GPa. These numbers may be far off, and don't count as results."]}, "run_times": {"this_property": ["r²SCAN relaxation in a fixed cell for the elastic constants, 8 runs (48 atoms, 36 k-points): from 63 s (6 steps) to 4.2 min (11 steps) on 16 vCPUs (AMD EPYC), summing to 19 min."]}}